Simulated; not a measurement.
{"formula": "Cs3HgCl5", "space_group": "Pnma", "property": "relaxed structure and formation energy", "method": {"name": "r²SCAN+rVV10", "program": "dft"}, "notes": ["A learned potential took the relaxation's first steps, and DFT finished it. No distortion of lower symmetry was looked for, except any that an order of spins or orbitals brings, so the crystal may be unstable against one.", "The values with spin–orbit coupling rest on a further run, with no atom moved. All the others leave it out.", "The hull is built from a list of measured and predicted phases of these elements, in the same method. Most of those were relaxed by a learned potential and then loosely by DFT, which in a few left the potential's cell as it was.", "A label such as Cs1 counts that element's sites, in the structure's order.", "The formation energy is relative to bcc Cs, solid Hg and Cl₂ molecules.", "The gap of a halide in r²SCAN+rVV10 is typically 25 to 35% too narrow, by our tests."], "values": {"formation_energy_eV_per_atom": -1.87, "energy_above_hull_meV_per_atom": 8, "cohesive_energy_eV_per_atom": 2.94, "band_gap_eV": 3.34, "gap_is_direct": true, "least_direct_gap_eV": 3.34, "density_g_per_cm3": 4.12, "volume_Å3_per_atom": 34.81, "magnetic_order": "none", "formation_energy_with_spin_orbit_eV_per_atom": -1.87, "band_gap_with_spin_orbit_eV": 3.31, "least_direct_gap_with_spin_orbit_eV": 3.31, "dimensions_of_bonding": 3, "is_polar": false, "nearest_neighbours_Å": {"Hg–Cl": 2.46, "Cs–Cl": 3.32}, "neighbours": {"Cs1": "8 Cl at 3.32 to 3.61 Å [CsCl₈ triangular dodecahedron]", "Cs2": "9 Cl at 3.41 to 3.97 Å and 1 Hg at 3.95 Å", "Hg": "4 Cl (2 at 2.46, 1 at 2.50 and 1 at 2.59 Å) [HgCl₄, with angles of 99, 103, 111 and 128°]", "Cl1, Cl3 and Cl4": "1 Hg at 2.46 to 2.59 Å and 5 Cs at 3.32 to 3.97 Å", "Cl2": "6 Cs at 3.35 to 3.56 Å"}, "shortest_distances_of_other_pairs_Å": {"Cs–Hg": 3.93}, "lowest_mixture_of_other_formulas": [{"formula": "Cs2HgCl4", "space_group": "I4/mmm", "share_of_atoms": 0.778, "formation_energy_eV_per_atom": -1.745, "structure_is_by_analogy": true}, {"formula": "CsCl", "space_group": "Pm-3m", "share_of_atoms": 0.222, "formation_energy_eV_per_atom": -2.341, "structure_is_from": "the Materials Project"}], "energy_above_that_mixture_meV_per_atom": 8}, "structure": {"cell": {"a": 8.689, "b": 10.808, "c": 13.346}, "sites": [["Cs", "4c", 0.0844, 0.25, 0.0504], ["Cs", "8d", 0.0849, 0.0203, 0.3343], ["Hg", "4c", 0.2126, 0.25, 0.6174], ["Cl", "4c", 0.1122, 0.25, 0.7932], ["Cl", "4c", 0.3296, 0.25, 0.2609], ["Cl", "4c", 0.4644, 0.25, 0.9896], ["Cl", "8d", 0.1875, 0.5452, 0.0697]], "relaxed_in": "r²SCAN+rVV10", "before_relaxation": {"source": "a calculated one from the Materials Project", "space_group": "Pnma", "cell": {"a": 8.912, "b": 10.889, "c": 13.612}, "sites": [["Cs", "4c", 0.0884, 0.25, 0.049], ["Cs", "8d", 0.0876, 0.0222, 0.3339], ["Hg", "4c", 0.2079, 0.25, 0.6166], ["Cl", "4c", 0.1217, 0.25, 0.7918], ["Cl", "4c", 0.3354, 0.25, 0.2614], ["Cl", "4c", 0.465, 0.25, 0.988], ["Cl", "8d", 0.1877, 0.5478, 0.0686]]}}, "notes_on_the_results": {"notes": ["Another structure of this formula, one built by analogy with a form of Cs₃ZnCl₅, in space group I4/mcm, lies 2 meV per atom above the crystal, which counts as a tie, and its volume is about 2% smaller.", "The relaxed crystal is itself among the listed phases, one from the Materials Project, and the Materials Project or the COD lists a sample in its space group.", "No moments survive from a start with parallel spins.", "The band gap is direct, at Γ."], "on_the_method": {"known_error": "On compounds with a large volume per atom in our tests, it missed measured formation enthalpies by 0.06 eV per atom and volumes by 1.7% on average. Its competing phases and elements may have used any of our builds. Put on one zero, their energies agreed within 0.13 meV per atom in nine of ten, but about one magnetic run in fifty ended in another state."}}, "run_times": {"relaxation_and_ground_state": ["The learned potential PET-MAD, first guess at the structure, which DFT may not use (36 atoms): 18 s on 4 vCPUs (AMD EPYC).", "r²SCAN+rVV10 single point, 2 runs (36 atoms): 16 s (36 k-points) and 18 s (8 k-points, spin-polarised) on 16 vCPUs (AMD EPYC).", "r²SCAN+rVV10 single point (36 atoms, 8 k-points): 29 s on 4 vCPUs (AMD EPYC).", "r²SCAN+rVV10 relaxation (36 atoms, 8 k-points, 7 steps): 26 s on 16 vCPUs (AMD EPYC).", "r²SCAN+rVV10 single point with band energies, 2 runs (36 atoms, 12 k-points): 14 s (bands at 5 k-points) and 44 s (bands at 52 k-points) on 16 vCPUs (AMD EPYC).", "r²SCAN+rVV10+SOC single point with band energies (36 atoms, 8 k-points, bands at 11 k-points): 43 s on 16 vCPUs (AMD EPYC).", "Together these used 46 vCPU-minutes."]}}